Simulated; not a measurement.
{"property": "adsorption energy", "adsorbate": "SiCl4", "adsorbate_name": "silicon tetrachloride", "adsorbate_formula": "Cl4Si", "surface": "bare α-Al₂O₃(0001)", "series": ["Adsorption of the chlorosilanes on bare α-Al₂O₃(0001), changing the number of Cl", "Adsorption of the methylchlorosilanes on bare α-Al₂O₃(0001), changing the number of Cl", "Adsorption of the compounds SiX4 on bare α-Al₂O₃(0001), changing the ligands", "Adsorption of the compounds MCl4 on bare α-Al₂O₃(0001), changing the central atom M", "Adsorption of SiCl4 on bare oxides, changing the oxide", "Adsorption of SiCl4 on bare Al₂O₃, changing its form and face", "Adsorption of SiCl4 on α-Al₂O₃(0001), changing how the surface is ended"], "definition": "The energy of the slab with one adsorbate, less those of the relaxed clean slab and the free adsorbate, so that a negative one means binding. It has no zero-point, thermal or spin–orbit term.", "method": "Plane-wave PAW DFT, with a dipole correction and Gaussian smearing of 0.01 eV, extrapolated to none. r²SCAN+rVV10 relaxed the slabs at a cutoff of 570 eV with the Γ point. rev-vdW-DF2, RPBE-D3, HSE06-D3 and ωB97M-V are self-consistent single points on those structures, at 510 eV (570 for ωB97M-V). D3 is the dftd3 library's, with zero damping for RPBE and Becke–Johnson damping for HSE06. The free adsorbate is in a box, at Γ. The DFT code's cutoffs are the middle of a smooth edge, and its single points have its search for lower electronic states. The slab's runs have no spin, and that with the adsorbate was tested for a magnetic state.", "slab": "The slab was cut from the bulk crystal, with 4 Al–O₃–Al layers, of which the lowest is held. Its back is bare and relaxed. Its cell has 56 Al and 84 O, and one adsorbate on one side, which is 0.73 per nm².", "search": "The learned potential PET-MAD with D3 and another learned potential proposed poses from 208 starts and 64 further moves. DFT took a few steps in 12 trials, and went on to relax 6. The search was for the whole molecule, and didn't look for its reactions, whose products may lie much lower. Starts were put in contact, so a barrier may lie between the gas and a structure here.", "known_errors": "Against 25 measured energies of small molecules on bare MgO, TiO₂ and ZnO, r²SCAN+rVV10 passed our check. It missed them by 0.12 eV on average (20% of their mean), always binding too strongly, and changes between like cases by 0.08 eV (23%). The other methods' errors in the energies were 9% in rev-vdW-DF2, 17% in RPBE-D3, 24% in HSE06-D3 and 19% in ωB97M-V. None of those adsorbates had Cl or Si, so this case counts as unchecked. In 76 adsorptions of molecules on silicon and, less often, its oxide and nitride, mostly weak ones, the mean differences from our values corrected to CCSD(T) were 8% (0.05 eV) for r²SCAN+rVV10, 10% for rev-vdW-DF2, 12% for ωB97M-V, 15% for RPBE-D3 and 17% for HSE06-D3. In 70 random cases, two searches that were at least as thorough as this one differed by over 0.05 eV in five (by up to 1.2 eV, or about 50%), and in a sixth only one of them found a minimum with the molecule whole. So a lower structure is missed in a few per cent or more. In 25 cases, 1.3 to 2 times the area moved the energy by 0.02 eV on average (1%), and 0.19 at most. In 27 cases on nine crystalline faces, a slab half as thick again moved it by 0.01 eV on average (1%) and 0.08 at most, but on rutile TiO₂(110) the thickness moved it by up to 0.3 eV (12%).", "adsorption_energy_eV": {"r²SCAN+rVV10": -0.71, "rev-vdW-DF2": -0.61, "RPBE-D3": -0.64, "HSE06-D3": -0.9, "ωB97M-V": -0.74}, "agreement": "The 5 functionals agree on the sign. They span 0.29 eV, or 41% of r²SCAN+rVV10's value.", "lower_product_from_another_start": {"about": "So in r²SCAN+rVV10 the whole adsorbate is at best metastable. The barrier to this wasn't calculated and may be high, and other products may lie lower.", "binding": "It is split into Cl3Si (bonded to the surface's Al and O) and Cl (bonded to the surface's Al). Within the adsorbate 1 Si–Cl bond opened. Within the slab 1 Al–O bond opened and 3 Al–O bonds formed.", "energy_from_the_same_zero_eV": {"r²SCAN+rVV10": -2.23, "rev-vdW-DF2": -1.97, "RPBE-D3": -2.02, "HSE06-D3": -2.48, "ωB97M-V": -2.27}}, "log10_of_the_desorption_rate_per_s": {"about": "Only an estimate, which takes the binding energy for the barrier. Its prefactor of 1e16 per second is assumed, and could be off by two or three powers of ten. Each 0.1 eV of error in the energy is about another, and r²SCAN+rVV10 mostly binds too strongly, so the true rate is probably higher, and may lie outside the range. A reaction may come first.", "150 °C": {"r²SCAN+rVV10": 8, "range_over_the_functionals": [5, 9]}, "300 °C": {"r²SCAN+rVV10": 10, "range_over_the_functionals": [8, 11]}}, "in_r²SCAN+rVV10": {"geometry": {"about": "A bond here is a distance within 0.4 Å of the sum of two covalent radii, or 0.3 Å with H.", "binding": "1 of its Cl is bonded to 1 Al of the surface.", "bonds_to_the_surface": {"adsorbate Cl (which had bonds to 1 Si) to surface Al (which had bonds to 3 O)": {"ang": [2.48], "bond_index_ICOBI": [0.36]}}, "height_of_its_lowest_Cl_over_the_outermost_Al_and_O_ang": 2.78, "its_most_changed_bonds_free_and_adsorbed_ang": {"Si–Cl": [[2.022, 2.086], [2.022, 2.001], [2.022, 2.003], [2.022, 2.018]]}, "largest_move_in_the_slab_but_for_H_ang": {"Al": 0.2}, "shortest_distance_to_its_periodic_images_ang": 9.35}, "parts_of_the_energy_eV": {"straining_the_slab": 0.11, "straining_the_adsorbate": 0.06, "joining_the_two_in_those_shapes": -0.88}, "rVV10's_term_within_the_whole_eV": -0.34, "bader_charges_e": {"net_on_the_adsorbate's_atoms": 0.0, "at_its_closest_bonds_before_and_after": {"adsorbate Cl (which had bonds to 1 Si)": [-0.76, -0.78], "surface Al (which had bonds to 3 O)": [2.55, 2.56]}}, "dipole_of_the_free_adsorbate_debye": 0.0, "shift_of_the_vacuum_level_on_adsorption_eV": -0.37, "vibrations": {"about": "Harmonic and unscaled. The slab is fixed but for atoms bonded to the adsorbate (unless 6.5 or more times as heavy as their partner), so some modes are partly the slab's. The zero-point change is with all of it fixed. The adsorbed list has only modes with over 12% of their kinetic energy on the adsorbate, so it may lack the Al–Cl stretching against the surface, in which mostly the slab's lighter atom moves. Modes against the surface are rough, and those under 100 cm⁻¹ aren't listed.", "free_per_cm": [614, 611, 611, 416, 218, 218, 218, 145, 145], "adsorbed_per_cm": [641, 637, 623, 553, 408, 314, 233, 218, 211, 170, 143], "change_of_zero_point_energy_on_adsorption_eV": 0.02}, "structure": {"about": "In Å, from the slab's nearest atom, with z along the outward normal.", "cell_ang": [[12.576, 0.0, 0.0], [-6.288, 10.891, 0.0], [0.0, 0.0, 28.0]], "adsorbate": ["Si -1.70 0.54 3.28", "Cl -3.13 -0.74 2.72", "Cl -1.41 0.48 5.27", "Cl 0.12 -0.06 2.47", "Cl -2.12 2.41 2.67"], "nearest_atoms_of_the_slab": ["Al 0.00 0.00 0.00", "O 1.56 -0.58 -0.35", "O -3.87 -1.45 -0.35", "O -2.20 3.59 -0.35", "O -1.29 -1.05 -0.35", "O -0.28 1.64 -0.35", "O -2.91 0.96 -0.33", "Al -3.59 -3.12 -0.25", "Al -4.49 1.56 -0.24", "Al -0.90 4.67 -0.25"]}}, "orbital_levels_from_the_vacuum_eV": {"about": "A thin slab's edges differ from a thick crystal's, and may be those of either face. An empty level within 1.2 eV of the vacuum is left out.", "r²SCAN+rVV10": {"clean_slab_over_the_whole_zone": {"highest_filled": -6.63, "lowest_empty": -1.29}, "free_adsorbate": {"highest_filled": -8.47, "lowest_empty": -1.39}, "with_the_adsorbate_on_the_mesh": {"highest_filled": -6.27, "lowest_empty": -1.79, "shares_of_those_on_the_adsorbate": [0.0, 0.91]}}, "HSE06": {"clean_slab_over_the_whole_zone": {"highest_filled": -7.37}, "free_adsorbate": {"highest_filled": -9.15, "lowest_empty": -1.26}, "with_the_adsorbate_on_the_mesh": {"highest_filled": -7.01, "lowest_empty": -1.56, "shares_of_those_on_the_adsorbate": [0.0, 0.88]}}}, "runs_below": "They are those on the slab with its adsorbate, and any that ran out of memory. The references' had like inputs, and are left out with their warnings. The first steps were stopped after six on purpose, which the DFT code can call a failure.", "run_times": ["relaxations with a learned potential, and not DFT, 2 runs (145 atoms): 1 to 20 s each on one shared H100.", "anneals by molecular dynamics, and relaxations with a learned potential, and not DFT (145 atoms): 25 s on one shared H100.", "search for poses with the learned potential PET-MAD-S 1.6.0 and D3 (145 atoms): 836 s on 16 vCPUs (Intel Xeon).", "r²SCAN+rVV10 first steps from several poses in the DFT code, 4 runs (145 atoms): 97 to 222 s each on 8 vCPUs (AMD EPYC).", "r²SCAN+rVV10 relaxation, 5 runs (145 atoms): 25 to 203 s each on 8 vCPUs (AMD EPYC).", "r²SCAN+rVV10 forces at displaced structures, for vibrations, in the DFT code (145 atoms): 799 s on 8 vCPUs (AMD EPYC).", "r²SCAN+rVV10 single point, 3 runs (145 atoms): 74 to 141 s each on 8 vCPUs (AMD EPYC).", "rev-vdW-DF2 and RPBE single points, 2 runs (145 atoms): 28 to 37 s each on 8 vCPUs (AMD EPYC).", "HSE06 single point, 2 runs (145 atoms): 19 to 23 s each on one H200.", "ωB97M-V single point, 2 runs (145 atoms): 22 to 25 s each on one H200."]}